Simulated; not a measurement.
{"formula": "BiB3O6", "space_group": "P2_1/c", "property": "refractive index and optical absorption", "method": {"name": "r²SCAN by independent particles, moved to HSE06's gap, without excitons, local fields, phonons or spin–orbit coupling", "program": "dft", "known_error": "In our tests on 54 crystals with direct gaps over 1.2 eV, it missed the refractive index measured below the gap by 3% on average, while Abbe numbers were about a quarter too high, and absorption near the edge was often only half the measured."}, "notes": ["If p, d or f levels of Bi form a band edge, spin–orbit coupling mixes them, which can brighten a weak or forbidden transition, though not one that parity forbids.", "The onsets share the error of HSE06's gap. In our tests on 56 compounds of Tl, Pb or Bi, HSE06 without spin–orbit coupling missed the measured gap by 0.5 eV on average, and was usually too wide.", "Coordinates of k are in the reciprocal axes of the conventional cell.", "The remaining notes are on the crystal's structure and ground state.", "With spin–orbit coupling a gap in r²SCAN is usually too narrow, so it needn't be nearer the real one than the gap without."], "caution": "Some of these results are doubtful; see the notes after them.", "structure": {"cell": {"a": 4.425, "b": 6.735, "c": 14.001, "beta": 95.59}, "sites": [["Bi", "4e", 0.2206, 0.2017, 0.069], ["B", "4e", 0.1216, 0.081, 0.3599], ["B", "4e", 0.1726, 0.6899, 0.7476], ["B", "4e", 0.3436, 0.7409, 0.088], ["O", "4e", 0.0635, 0.1816, 0.2672], ["O", "4e", 0.158, 0.5632, 0.0936], ["O", "4e", 0.233, 0.6187, 0.8406], ["O", "4e", 0.2338, 0.6306, 0.506], ["O", "4e", 0.3413, 0.1891, 0.4273], ["O", "4e", 0.346, 0.6393, 0.6763]], "relaxed_in": "r²SCAN", "starting_structure": "a calculated one from the Materials Project"}, "values": {"refractive_index_at_long_wavelengths": 1.88, "electronic_permittivity": 3.52, "refractive_index_at_589_nm": 1.91, "refractive_index_at_589_nm_by_polarisation": {"at 48° from c": 1.88, "along b": 1.92, "at 42° from a": 1.92}, "birefringence_at_long_wavelengths": 0.043, "birefringence_at_589_nm": 0.046, "abbe_number": 40, "onset_of_direct_absorption_at_1_per_μm_eV": 5.8, "onset_above_band_gap_eV": 0.36, "onset_of_direct_absorption_at_10_per_μm_eV": 5.86, "direct_absorption_at_589_nm_per_μm": 0, "efficiency_of_an_ideal_solar_cell_0.5_μm_thick_by_direct_absorption_percent": 0.0}, "measured": ["Measured on BiB3O6 (monoclinic, C2): electronic permittivity 2.9 (single crystal, along b, 300 K, polarized IR reflectivity).", "Measured on BiB3O6 (monoclinic, C2): electronic permittivity 3.3 (single crystal, along c, 300 K, polarized IR reflectivity).", "Measured on BiB3O6 (C2): refractive index 1.7854 (single crystal, middle principal value).", "Measured on BiB3O6 (C2): refractive index 1.917 (single crystal, at 1064 nm, greatest principal value, 298 K).", "Measured on BiB3O6 (C2): refractive index 1.919 (single crystal, greatest principal value).", "Measured on Bi(BO2)3 (C2): refractive index 1.9518 (at 589 nm, greatest principal value)."], "ground_state": {"method": "r²SCAN", "program": "dft", "energy_above_hull_meV_per_atom": 6, "magnetic_order": "none"}, "notes_on_the_results": {"notes": ["Every transition is moved up by 0.93 eV, which makes the least direct gap 5.80 eV, as in HSE06. The band gap in HSE06 is 5.44 eV, and without phonons nothing is absorbed between the two.", "The transition across r²SCAN's least direct gap, at a point near k = (0.5, 0.42, 0), is weak: its Kane energy 2|p|²/m is 0.87 eV, as a mean over polarisations. That is summed over the 2 transitions within about 0.03 eV of the lowest. The first transition at that point whose mean Kane energy is 1 eV or more lies 0.50 eV higher. But absorption is strong just above that gap, so the transition across the least direct gap doesn't describe the edge.", "The polarisations' onsets lie close together: their spread, from where one reaches 1 per μm to where all do, is 0.06 eV.", "Up to 13 eV, the mean ε₂, smoothed by 0.1 eV, has a peak of 5.8 at 7.9 eV.", "Spin–orbit coupling, which is left out, narrows the least direct gap by 1.10 eV, and may move the onsets by as much.", "The remaining notes are on the crystal's structure and ground state.", "The crystal lies 6 meV per atom above another structure of this formula, one from the Materials Project in space group Pca2_1.", "Without spin–orbit coupling, a wide gap in r²SCAN of an oxide of Bi is typically within about 10% of the measured edge of absorption."]}, "run_times": {"this_property": ["HSE06 single point with band energies (40 atoms, 18 k-points, bands at 9 k-points): 52 s on 16 vCPUs (AMD EPYC).", "r²SCAN single point with independent-particle optics, 2 runs (40 atoms, 48 k-points): 19 s (1 k-point for the optics, 67 empty bands) and 4.3 min (99 empty bands, k·p interpolation between the k-points) on 16 vCPUs (AMD EPYC).", "Together these used 87 vCPU-minutes."]}}